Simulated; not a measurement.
{"formula": "CrTaO5", "space_group": "Pnma", "property": "magnetic moments under pressure", "method": {"name": "r²SCAN+U (U = 1 eV on Cr), from cells of slightly less and more volume with the shape and atoms relaxed, at 0 K", "program": "dft", "known_error": "In our tests of r²SCAN on three strongly magnetic metals, the net moment's fall with pressure was within 12% of the measured one in two of them, but three times too small in YFe₂, and in 29 crystals whose d ln m/d ln V was 1 or more, another meta-GGA found no magnetic order in half, and typically differed by a factor of two in the rest."}, "notes": ["The values leave out spin–orbit coupling.", "The remaining notes are on the crystal's structure and ground state.", "r²SCAN+U can choose the wrong magnetic order, or give one to a crystal that really has none."], "caution": "Some of these results are doubtful; see the notes after them.", "values": {"log_moment_slope_with_log_volume": 0.8, "hydrostatic_bulk_modulus_GPa": 127}, "structure": {"cell": {"a": 11.785, "b": 5.594, "c": 6.901}, "sites": [["Cr", "4c", 0.1541, 0.25, 0.4651], ["Ta", "4c", 0.4418, 0.25, 0.6578], ["O", "4a", 0, 0, 0], ["O", "4c", 0.0753, 0.25, 0.6733], ["O", "4c", 0.2943, 0.25, 0.5292], ["O", "8d", 0.1256, -0.0009, 0.3458]], "relaxed_in": "r²SCAN+U (U = 1 eV on Cr)", "starting_structure": "a guess, made by putting other elements into another crystal's structure, and relaxing or resizing it with learned potentials"}, "ground_state": {"method": "r²SCAN+U", "program": "dft", "energy_above_hull_meV_per_atom": 74, "magnetic_order": "ferromagnetic"}, "notes_on_the_results": {"notes": ["With 2% less and more volume (steps of 0.02 in ln V), and the shape and atoms relaxed, in the same magnetic order, the pressure changes by +2.54 and −2.54 GPa, which is a bulk modulus of 127 GPa. Each 1% of volume changes a by 0.29%, b by 0.25% and c by 0.46%.", "The integral of the spin density's size, which is 0.19 μB per atom, changes by −1.57% when squeezed and by +1.64% when stretched, so d ln m/d ln V is 0.80. The net moment doesn't change.", "Its elastic constants didn't settle whether the structure is mechanically stable, and these results are for it with its symmetry kept.", "The remaining notes are on the crystal's structure and ground state.", "The ground state's Fermi level lies about 0.8 eV above a gap of about 1.0 eV, with 4 electrons between them for every 28 atoms.", "The crystal comes out as a metal with its U, which suits insulators: a U favours moments, and an order of charges or orbitals that would open a gap can be missed."]}, "run_times": {"this_property": ["r²SCAN+U relaxation in a fixed cell, 8 runs (28 atoms, 180 k-points, spin-polarised): from 66 s (5 steps) to 2.9 min (6 steps) on 16 vCPUs (AMD EPYC), summing to 13 min."]}}